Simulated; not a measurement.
{"formula": "VO(PO4)", "space_group": "P4/n", "property": "point defect", "of": {"defect": "Co on V's site"}, "method": {"name": "r²SCAN+rVV10 supercell at one k-point, searched from several starting structures in PBEsol, corrected for its size, and set against HSE06's band edges", "program": "VASP 6.6.1, with our DFT code for the band edges and the permittivity, and pydefect 0.10.1 for the correction", "known_error": "Twenty-nine levels of Ti to Cu, nearly all in tetrahedral semiconductors, were 0.2 eV from measured ones on average, but both in gaps of over 3.5 eV were 0.8 too high; formation energies were 0.5 eV off for Schottky and Frenkel pairs, nearly all in halides, and a like calculation of neutral oxygen vacancies was 0.8 eV off."}, "notes": ["Charges from +2 to −4 were calculated, in a supercell of 84 atoms whose images lie 9.7 Å apart. There, at one mean-value k-point, away from Γ, VASP relaxed 37 defect structures with PBEsol, and then, with r²SCAN+rVV10, the best at each charge that the defect held. A relaxation stops, often at its first step in the second functional, once it is predicted to gain under 4 meV more in the first or 8 meV in the second, and that gain is counted. One that runs out of steps may have up to 50 meV left. The size correction (after Kumagai and Oba) uses a static permittivity of 3.8 to 18.3 by axis.", "O₂ is taken as no richer than at 1000 K and 1 bar, and all else is at 0 K.", "The remaining notes are on the crystal's structure and ground state.", "The gap in r²SCAN+rVV10 is typically 20 to 30% too narrow, by our tests."], "caution": "Some of these results are doubtful; see the notes after them.", "structure": {"origin_choice": 2, "cell": {"a": 6.16, "c": 4.156}, "sites": [["V", "2c", 0.25, 0.25, 0.1235], ["P", "2a", 0.25, 0.75, 0], ["O", "2c", 0.25, 0.25, 0.7458], ["O", "8g", 0.0486, 0.7272, 0.7845]], "relaxed_in": "r²SCAN+rVV10", "starting_structure": "a calculated one from the Materials Project"}, "values": {"host_band_gap_eV": 3.1, "stable_charges": [1, 0, -1, -2], "transition_levels": [{"charges": "+1/0", "above_valence_band_eV": 0.0, "below_conduction_band_eV": 3.1}, {"charges": "0/-1", "above_valence_band_eV": 1.41, "below_conduction_band_eV": 1.69}, {"charges": "-1/-2", "above_valence_band_eV": 2.4, "below_conduction_band_eV": 0.7}], "formation_energy_with_fermi_level_at_valence_band_top_eV": {"+1": 2.69, "0": 2.69, "-1": 4.1, "-2": 6.5}, "formation_energy_with_fermi_level_in_mid_gap_eV": 2.55, "growth_for_these_energies": {"favours_the_defect": "most", "chemical_potentials_from_elements_at_0_K_eV": {"Co": -1.82, "V": -6.2}, "in_equilibrium_with": ["O₂ gas at 1000 K and 1 bar", "solid Co₂P₂O₇ from the Materials Project"]}, "unpaired_electrons": {"+1": null, "0": 2, "-1": 5, "-2": 4}, "capture_of_a_carrier": {"charge_before": -2, "captures": "hole", "zero_phonon_line_eV": 2.4, "relaxation_energy_eV": 0.65, "mean_phonon_energy_meV": 90, "huang_rhys_factor": 7.2, "classical_barrier_to_nonradiative_capture_eV": 1.19, "emission_peak_if_radiative_eV": 1.76, "emission_width_at_300_K_eV": 0.59}}, "ground_state": {"method": "r²SCAN+rVV10", "program": "our DFT code", "energy_above_hull_meV_per_atom": 21, "magnetic_order": "none"}, "notes_on_the_results": {"notes": ["Aligned by the mean electrostatic potential, HSE06's valence-band top lies 0.73 eV below r²SCAN+rVV10's, and its conduction-band bottom 0.56 eV above r²SCAN+rVV10's, whose gap is 1.81 eV with the supercell's settings. Unless it is said below, a deep level stays put while those edges move, so its depth changes by that edge's shift.", "At a charge of −2, with four unpaired electrons and 76% of the atoms' spin on one Co, it has 5 O at 1.71 to 1.99 Å, where V had 5 O at 1.57 to 1.88 Å. At a charge of −1, with five unpaired electrons and 67% of the atoms' spin on one Co, it has 5 O at 1.72 to 1.93 Å, where V had 5 O at 1.57 to 1.88 Å. At a charge of 0, with two unpaired electrons and 93% of the atoms' spin on one Co and one O, it has 5 O at 1.61 to 1.87 Å, where V had 5 O at 1.57 to 1.88 Å. At a charge of +1, with five unpaired electrons and 64% of the atoms' spin on one Co, it has 5 O at 1.74 to 1.99 Å, where V had 5 O at 1.57 to 1.88 Å (of which 1 O is now 2.24 Å away), and lies 0.7 Å off the site, and one O atom has moved 1.1 Å off its site, and two O have formed a bond of 1.35 Å.", "At a charge of −2 the defect can capture a hole from the valence-band top, which frees 2.40 eV. The atoms then move, by 1.7 amu^½ Å in mass-weighted distance, and give 0.65 eV to phonons, so the emission peaks at 1.76 eV. Of that relaxation, 0.22 eV is the correction for the cell's size, mostly for the ions' polarisation beyond it. The motion and its forces are only those within the cell. By the forces that set off that motion, the phonons' mean energy is 90 meV, and so the Huang–Rhys factor is 7.2. That makes the band 0.57 eV wide at half its height in the cold, and 0.59 eV at 300 K. The two states' parabolas cross 1.2 eV up, which is the classical barrier to capture without light. Any error in HSE06's gap passes into these energies. Stiff modes rule the phonons' mean energy, so the Huang–Rhys factor is a lower bound. This isn't the light of a transition within Co's own d or f shells, which wasn't calculated. The hole is taken from its band's edge, though by this method it first traps itself in this crystal, by perhaps 0.22 eV, which would lower the zero-phonon line by as much. In our tests in GaN, this method's emission peaks were 0.15 to 0.9 eV too low.", "Where Co has a partly filled d or f shell, its levels are less sure, since r²SCAN misplaces such a shell. At a charge of +1 a state with three unpaired electrons lay lowest in PBEsol, but had some of its charge in a band. So the one that was kept, with five unpaired electrons, may be an excited state, and that charge more stable than it seems.", "With the Fermi level at the valence-band top, the formation energy is 4.24 eV at a charge of +2. By these runs that charge is never stable, and in a larger cell the defect may not keep it.", "The level (+1/0) lies inside r²SCAN's own valence band, and would leave the gap if it moved with that edge to HSE06's. The level (+1/0) lies so near the valence-band top that the charge +1 may not be stable. By this method, the last hole at a charge of +1 is bound hardly more deeply, if at all, than one that traps itself in the perfect crystal, which gains perhaps 0.22 eV with its self-interaction avoided. So it may belong or pass to the host, and that charge may not be stable. Only the nearest neighbours are listed, so longer bonds may be left out. In such a compound of V, HSE06's gap may be too wide as well as too narrow, and the levels' depths err with it. The edges' error also passes into the formation energies of charged states, and of those with a shallow or localised carrier.", "The remaining notes are on the crystal's structure and ground state.", "The crystal lies 21 meV per atom above another structure of this formula, one from the Materials Project in space group P4/n too but with its atoms arranged differently."]}, "run_times": {"this_property": ["Our DFT code, r²SCAN single point, 2 runs (14 atoms): 7 s (54 k-points) and 11 s (216 k-points) on 4 vCPUs (AMD EPYC).", "Our DFT code, r²SCAN single point with band energies, 3 runs (14 atoms): from 6 s (54 k-points, bands at 6 k-points) to 12 s (54 k-points, bands at 67 k-points) on 4 vCPUs (AMD EPYC), summing to 28 s.", "Our DFT code, HSE06 single point with band energies (14 atoms, 54 k-points, bands at 1 k-point): 34 s on 16 vCPUs (AMD EPYC).", "Our DFT code, r²SCAN DFPT Γ-point phonons, permittivity and Born charges with their ground state (14 atoms, 90 k-points, further k-points of its own for the field's response): 34 s on 16 vCPUs (AMD EPYC).", "pydefect, finite-size charge corrections, 42 runs: 2 to 3 s each on 4 vCPUs (Intel Xeon), summing to 91 s.", "Its runs, timed or not, include those on the perfect crystal, and any on an element, but not those behind its hull of competing phases."]}}